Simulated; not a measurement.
{"formula": "C14H14N2O", "space_group": "P-1", "property": "electric field gradients and quadrupole couplings", "method": {"name": "r²SCAN+rVV10", "program": "dft", "known_error": "In our tests on 74 crystals, 83 quadrupole couplings of various elements lay typically 10% from the measured ones, and within 25% four times in five, though small ones can be far off."}, "notes": ["The gradients are for atoms at rest. Vzz is the tensor's principal value of largest size. A coupling is the size of eQVzz/h, for the isotope's tabulated quadrupole moment Q (Stone, IAEA, INDC(NDS)-0833, 2021). A site's number counts its element's sites in the structure's order.", "Our tests had no ²H, and no ¹⁴N in a molecule. Where water or a CH₃, NH₃ or NH₄ group turns, a measured coupling is an average, and can be far smaller.", "The remaining notes are on the crystal's structure and ground state.", "In a crystal of molecules, the gap in r²SCAN+rVV10 was typically 35 to 45% narrower than by G₀W₀ in our tests."], "caution": "Some of these results are doubtful; see the notes after them.", "structure": {"cell": {"a": 7.014, "b": 7.7, "c": 11.883, "alpha": 97.85, "beta": 102.45, "gamma": 115.84}, "sites": [["C", "2i", 0.1137, 0.3644, 0.4072], ["C", "2i", 0.1313, 0.7956, 0.6557], ["C", "2i", 0.1865, 0.8308, 0.7885], ["C", "2i", 0.1943, 0.9939, 0.8577], ["C", "2i", 0.2195, 0.6904, 0.8433], ["C", "2i", 0.2201, 0.525, 0.7763], ["C", "2i", 0.229, 0.0276, 0.982], ["C", "2i", 0.2513, 0.7115, 0.9666], ["C", "2i", 0.274, 0.8963, 0.1523], ["C", "2i", 0.2809, 0.3021, 0.3787], ["C", "2i", 0.2807, 0.5742, 0.0257], ["C", "2i", 0.2944, 0.1443, 0.4401], ["C", "2i", 0.3, 0.7631, 0.2095], ["C", "2i", 0.3046, 0.5982, 0.1449], ["H", "2i", 0.1408, 0.396, 0.5036], ["H", "2i", 0.1406, 0.5029, 0.3819], ["H", "2i", 0.1391, 0.0021, 0.4069], ["H", "2i", 0.1631, 0.9359, 0.6323], ["H", "2i", 0.1747, 0.1057, 0.8176], ["H", "2i", 0.2385, 0.7447, 0.6241], ["H", "2i", 0.2372, 0.248, 0.2818], ["H", "2i", 0.2702, 1.0278, 0.1938], ["H", "2i", 0.2814, 0.4469, 0.9748], ["H", "2i", 0.3161, 0.7864, 0.3037], ["H", "2i", 0.327, 0.4904, 0.1879], ["H", "2i", 0.3286, 0.1958, 0.5363], ["H", "2i", 0.4276, 0.1143, 0.4265], ["H", "2i", 0.4453, 0.434, 0.4058], ["O", "2i", 0.2421, 0.1708, 0.0497], ["N", "2i", 0.2181, 0.3876, 0.7205], ["N", "2i", 0.2515, 0.8733, 0.0331]], "relaxed_in": "r²SCAN+rVV10", "starting_structure": "a measured one from the Crystallography Open Database"}, "values": {"sites": {"C1": {"Vzz_1e21_V_per_m2": 0.95, "asymmetry": 0.7}, "C2": {"Vzz_1e21_V_per_m2": -0.84, "asymmetry": 0.93}, "C3": {"Vzz_1e21_V_per_m2": 3.78, "asymmetry": 0.27}, "C4": {"Vzz_1e21_V_per_m2": 1.26, "asymmetry": 0.58}, "C5": {"Vzz_1e21_V_per_m2": 1.52, "asymmetry": 0.05}, "C6": {"Vzz_1e21_V_per_m2": -3.62, "asymmetry": 0.07}, "C7": {"Vzz_1e21_V_per_m2": -3.37, "asymmetry": 0.34}, "C8": {"Vzz_1e21_V_per_m2": -3.04, "asymmetry": 0.33}, "C9": {"Vzz_1e21_V_per_m2": -3.55, "asymmetry": 0.39}, "C10": {"Vzz_1e21_V_per_m2": -0.62, "asymmetry": 0.88}, "C11": {"Vzz_1e21_V_per_m2": 2.75, "asymmetry": 0.5}, "C12": {"Vzz_1e21_V_per_m2": 0.45, "asymmetry": 0.57}, "C13": {"Vzz_1e21_V_per_m2": 2.6, "asymmetry": 0.03}, "C14": {"Vzz_1e21_V_per_m2": 4.05, "asymmetry": 0.14}, "H1": {"Vzz_1e21_V_per_m2": 2.67, "asymmetry": 0.02, "isotope": "2H", "quadrupole_coupling_size_MHz": 0.185, "highest_NQR_line_MHz": 0.14}, "H2": {"Vzz_1e21_V_per_m2": 2.75, "asymmetry": 0.03, "isotope": "2H", "quadrupole_coupling_size_MHz": 0.19, "highest_NQR_line_MHz": 0.144}, "H3": {"Vzz_1e21_V_per_m2": 2.73, "asymmetry": 0.02, "isotope": "2H", "quadrupole_coupling_size_MHz": 0.189, "highest_NQR_line_MHz": 0.143}, "H4": {"Vzz_1e21_V_per_m2": 2.73, "asymmetry": 0.02, "isotope": "2H", "quadrupole_coupling_size_MHz": 0.189, "highest_NQR_line_MHz": 0.143}, "H5": {"Vzz_1e21_V_per_m2": 2.8, "asymmetry": 0.1, "isotope": "2H", "quadrupole_coupling_size_MHz": 0.194, "highest_NQR_line_MHz": 0.15}, "H6": {"Vzz_1e21_V_per_m2": 2.73, "asymmetry": 0.03, "isotope": "2H", "quadrupole_coupling_size_MHz": 0.189, "highest_NQR_line_MHz": 0.143}, "H7": {"Vzz_1e21_V_per_m2": 2.69, "asymmetry": 0.04, "isotope": "2H", "quadrupole_coupling_size_MHz": 0.186, "highest_NQR_line_MHz": 0.141}, "H8": {"Vzz_1e21_V_per_m2": 2.85, "asymmetry": 0.06, "isotope": "2H", "quadrupole_coupling_size_MHz": 0.197, "highest_NQR_line_MHz": 0.15}, "H9": {"Vzz_1e21_V_per_m2": 2.82, "asymmetry": 0.06, "isotope": "2H", "quadrupole_coupling_size_MHz": 0.195, "highest_NQR_line_MHz": 0.149}, "H10": {"Vzz_1e21_V_per_m2": 2.91, "asymmetry": 0.07, "isotope": "2H", "quadrupole_coupling_size_MHz": 0.201, "highest_NQR_line_MHz": 0.154}, "H11": {"Vzz_1e21_V_per_m2": 2.85, "asymmetry": 0.04, "isotope": "2H", "quadrupole_coupling_size_MHz": 0.197, "highest_NQR_line_MHz": 0.15}, "H12": {"Vzz_1e21_V_per_m2": 2.75, "asymmetry": 0.03, "isotope": "2H", "quadrupole_coupling_size_MHz": 0.19, "highest_NQR_line_MHz": 0.144}, "H13": {"Vzz_1e21_V_per_m2": 2.82, "asymmetry": 0.02, "isotope": "2H", "quadrupole_coupling_size_MHz": 0.195, "highest_NQR_line_MHz": 0.147}, "H14": {"Vzz_1e21_V_per_m2": 2.75, "asymmetry": 0.03, "isotope": "2H", "quadrupole_coupling_size_MHz": 0.19, "highest_NQR_line_MHz": 0.144}, "O": {"Vzz_1e21_V_per_m2": -13.4, "asymmetry": 0.4, "isotope": "17O", "quadrupole_coupling_size_MHz": 8.32, "highest_NQR_line_MHz": 2.42}, "N1": {"Vzz_1e21_V_per_m2": -7.5, "asymmetry": 0.41, "Vzz_axis": "towards a neighbouring C", "isotope": "14N", "quadrupole_coupling_size_MHz": 3.71, "highest_NQR_line_MHz": 3.16}, "N2": {"Vzz_1e21_V_per_m2": -3.54, "asymmetry": 0.33, "Vzz_axis": "at 88° to its shortest bond (to C)", "isotope": "14N", "quadrupole_coupling_size_MHz": 1.75, "highest_NQR_line_MHz": 1.46}}}, "ground_state": {"method": "r²SCAN+rVV10", "program": "dft", "energy_above_hull_meV_per_atom": 175, "magnetic_order": "none"}, "notes_on_the_results": {"notes": ["By Löwdin's projections, N1's p orbital along the axis of Vzz holds 1.49 electrons, and the two across it 1.13 each on average; N2's p orbital along the axis of Vzz holds 1.42 electrons, and the two across it 1.21 each on average. These counts move charge from anions to cations, so they compare only between sites with like neighbours, and to about 0.03 electron. In our tests such counts followed large changes of a gradient, but not always those of about 10%.", "Where the asymmetry is near 1, Vzz's sign and axis say little."]}, "run_times": {"this_property": ["r²SCAN+rVV10 single point with electric field gradients (62 atoms, 90 k-points): 38 s on 16 vCPUs (Intel Xeon).", "r²SCAN+rVV10 single point (62 atoms, 90 k-points): 37 s on 16 vCPUs (AMD EPYC).", "Together these used 20 vCPU-minutes."]}}